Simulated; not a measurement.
{"formula": "CaZrO3", "space_group": "R3c", "property": "dielectric response", "method": {"name": "r²SCAN perturbation theory, at 0 K", "program": "dft", "known_error": "In our tests against measurements, in r²SCAN, electronic permittivities under 5, in transition metals' compounds, were typically 10% off (4 crystals), and static ones from 20 to 40 were 16% off (20, mostly measured at room temperature)."}, "notes": ["The indices and the reflectance, at normal incidence, hold well below the gap and above the vibrations, and the polarisability is by Clausius and Mossotti's relation. A single permittivity is a mean over directions, and the single index and the reflectance follow from the mean electronic permittivity. The principal indices are listed lowest first, and the birefringence is their spread.", "Tensors have x along a and y in the plane of a and b, and a Born tensor is that of the atom at its site's listed position, with a row for each direction of the field.", "The listed frequencies are harmonic, at Γ and transverse, with each degenerate set given once. Stability away from Γ wasn't calculated.", "The static permittivity is for a cell that keeps its shape, so it leaves out any part from a piezoelectric strain.", "The remaining notes are on the crystal's structure and ground state.", "The gap in r²SCAN is typically 20 to 30% too narrow, by our tests."], "values": {"static_permittivity": 22.0, "electronic_permittivity": 4.14, "ionic_permittivity": 17.8, "refractive_index": 2.03, "principal_refractive_indices": [2.007, 2.047, 2.047], "birefringence": 0.04, "reflectance_below_the_gap": 0.116, "electronic_polarisability_Å3_per_formula_unit": 8.08, "static_permittivity_tensor": [[21.7, 0, 0], [0, 21.7, 0], [0, 0, 22.5]], "electronic_permittivity_tensor": [[4.19, 0, 0], [0, 4.19, 0], [0, 0, 4.03]], "born_charges_e": [{"site": "Ca", "mean": 2.4, "tensor": [[2.48, 0.12, 0], [-0.12, 2.48, 0], [0, 0, 2.24]]}, {"site": "Zr", "mean": 5.56, "tensor": [[5.67, 0.56, 0], [-0.56, 5.67, 0], [0, 0, 5.36]]}, {"site": "O", "mean": -2.65, "tensor": [[-1.95, 0.08, 0.14], [0.1, -3.48, -1.17], [0.19, -1.2, -2.53]]}], "infrared_active_frequencies_cm-1": [190, 201, 216, 238, 250, 250, 298, 326, 332, 425, 504, 508, 544], "permittivity_that_each_adds": [1.66, 1.72, 0.09, 2.91, 1.6, 3.71, 0.46, 3.9, 0.08, 0.06, 0.65, 1.01, 0.0], "other_optical_frequencies_cm-1": [179, 292, 343, 430, 769], "highest_polar_longitudinal_frequency_cm-1": 724}, "measured": ["Measured on CaZrO3 (orthorhombic perovskite, Pnma): refractive index 2.05 (at 589 nm, least principal value).", "Measured on CaZrO3 (orthorhombic perovskite, Pnma): refractive index 2.06 (at 589 nm, greatest principal value).", "Measured on CaZrO3 (Pnma): static permittivity 27 (ceramic, microwave frequency).", "Measured on CaZrO3 (orthorhombic perovskite, Pnma): static permittivity 30.", "Measured on CaZrO3 (perovskite, Pnma): static permittivity 28 (ceramic, approximate)."], "structure": {"cell": {"a": 5.653, "c": 14.361}, "sites": [["Ca", "6a", 0, 0, 0], ["Zr", "6a", 0, 0, 0.2253], ["O", "18b", 0.075, 0.3481, 0.2942]], "relaxed_in": "r²SCAN", "starting_structure": "a calculated one from the Open Quantum Materials Database"}, "ground_state": {"method": "r²SCAN", "program": "dft", "energy_above_hull_meV_per_atom": 12, "magnetic_order": "none"}, "notes_on_the_results": {"notes": ["Of the 17.8 that the ions add to the mean permittivity, 3.90 comes from the vibration at 326 cm⁻¹ (kinetic energy 60% O and 33% Zr), 3.71 from that at 250 cm⁻¹ (57% O and 40% Zr) and 2.91 from that at 238 cm⁻¹ (43% Ca, 38% O and 18% Zr). The lowest vibration that adds 0.1 or more is at 190 cm⁻¹ (77% O and 17% Ca), and adds 1.66. The polar vibrations' mean frequency, weighted by what each adds and taken over inverse squares, is 254 cm⁻¹.", "The lowest optical vibration's kinetic energy is 82% Ca and 17% Zr, and the highest one's 100% O.", "The remaining notes are on the crystal's structure and ground state.", "The crystal lies 12 meV per atom above another structure of this formula, a measured one (COD 1532747) in space group Pnma."]}, "run_times": {"this_property": ["r²SCAN DFPT Γ-point phonons, permittivity and Born charges with their ground state (10 atoms, 4×4×4 k-mesh, further k-points of its own for the field's response): 15 s on 16 vCPUs (AMD EPYC)."]}}